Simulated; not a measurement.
{"formula": "(N2H6)Cl2", "space_group": "Pa-3", "property": "orbital make-up of the electronic states", "method": {"name": "r²SCAN+rVV10, with Löwdin's projections of the states", "program": "our DFT code", "known_error": "In our tests on 61 crystals, our DFT code and VASP agreed within 0.05 eV on a centre and 1 point on a share nine times in ten, but another choice of orbitals often changes a share by 10 to 60% of itself, and typically moves a centre by 0.1 eV, or by 0.3 for an early metal's d and 0.7 for a metal's p."}, "notes": ["Our DFT code projects the states on free atoms' orbitals, made orthogonal by Löwdin's method, and our own script averages over energy, so counts and shares are approximate.", "A shell's centre is the mean energy of the middle 80% of its filled states, over all its element's atoms, and its marks are the means around their 10% and 90% points. Its count includes its share of the bonds, so a formally empty shell has one too.", "What a shell has below the lowest energy that is counted, as in the 2s bands of N, O and F, is left out, so its count can be short.", "Energies are from the valence-band top, and states are counted down to −12 eV. A shell may have gaps between its marks, so its centre is a mean and needn't be a level. Weight in a distant band can pull a mark far out, and the centre too.", "The shares of the highest filled and the lowest empty state are means over any states that are degenerate with them. Those within 0.3 eV can differ, since a flatter band nearby can outweigh that state.", "The remaining notes are on the crystal's structure and ground state.", "In a crystal of molecules, the gap in r²SCAN+rVV10 was typically 35 to 45% narrower than by G₀W₀ in our tests."], "caution": "Some of these results are doubtful; see the notes after them.", "structure": {"cell": {"a": 7.811}, "sites": [["N", "8c", 0.0532, 0.0532, 0.0532], ["H", "24d", 0.0257, 0.6402, 0.3811], ["Cl", "8c", 0.278, 0.278, 0.278]], "relaxed_in": "r²SCAN+rVV10", "starting_structure": "a measured one from the Crystallography Open Database"}, "values": {"filled_shells": {"N 2p": {"electrons_per_atom": 3.7, "centre_eV": -7.64, "lower_mark_eV": -9.2, "upper_mark_eV": -4.3}, "H 1s": {"electrons_per_atom": 0.4, "centre_eV": -7.15, "lower_mark_eV": -9.2, "upper_mark_eV": -4.3}, "Cl 3p": {"electrons_per_atom": 5.7, "centre_eV": -0.65, "lower_mark_eV": -1.2, "upper_mark_eV": -0.2}}, "shares_within_0.3_eV_of_the_valence_band_top_percent": {"Cl 3p": 94, "N 2p": 5, "H 1s": 1, "the rest": 1}, "shares_within_0.3_eV_of_the_conduction_band_bottom_percent": {"H 1s": 47, "N 2p": 6, "Cl 3p": 1, "the rest": 46}, "shares_of_the_highest_filled_state_percent": {"Cl 3p": 93, "N 2p": 6}, "shares_of_the_lowest_empty_state_percent": {"H 1s": 50, "N 2p": 4, "Cl 3p": 1, "the rest": 45}}, "ground_state": {"method": "r²SCAN+rVV10", "program": "our DFT code", "energy_above_hull_meV_per_atom": 116, "magnetic_order": "none"}, "notes_on_the_results": {"notes": ["The rest of the states lies in shells that aren't named, such as most elements' outer s, or in no orbital, as between the atoms. At the conduction-band bottom it is so large that the named shells are a poor description.", "The remaining notes are on the crystal's structure and ground state.", "Learned potentials relaxed some other structures of this formula and put them higher, and DFT didn't calculate them, so one may still be lower."]}, "run_times": {"this_property": ["Our DFT code, r²SCAN+rVV10 single point with density of states (40 atoms, 4×4×4 k-mesh, 7×7×7 k-mesh for the density of states): 12 s on 16 vCPUs (AMD EPYC)."]}}